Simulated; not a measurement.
{"formula": "C17H11IN6", "space_group": "Cc", "property": "spin–orbit splittings at the band edges", "method": {"name": "r²SCAN with spin–orbit coupling", "program": "dft", "known_error": "In our tests on 11 semiconductors with no atom heavier than tellurium, r²SCAN's split-off energies were typically 5% under the measured ones (in Carrier and Wei, arXiv:cond-mat/0403409), while its gaps are usually too narrow, and its spin splittings have had only one test against measurement (Sakano et al., arXiv:1205.3005)."}, "notes": ["The bands, and so the gap, were made self-consistent with spin–orbit coupling, with no atom moved.", "Coordinates of k are in the reciprocal axes of the conventional cell.", "The remaining notes are on the crystal's structure and ground state.", "With spin–orbit coupling a gap in r²SCAN+rVV10 is usually too narrow, so it needn't be nearer the real one than the gap without."], "caution": "The crystal's structure or ground state is in some doubt; see the notes after the results.", "structure": {"cell": {"a": 13.326, "b": 12.874, "c": 10.821, "beta": 113.48}, "sites": [["C", "4a", 0, -0.0092, 0], ["C", "4a", 0.0058, 0.0963, 0.9742], ["C", "4a", 0.0253, 0.3964, 0.7212], ["C", "4a", 0.0572, 0.0784, 0.4541], ["C", "4a", 0.105, 0.3916, 0.9667], ["C", "4a", 0.1176, 0.0403, 0.3848], ["C", "4a", 0.1193, 0.0664, 0.8654], ["C", "4a", 0.3113, 0.3097, 0.7431], ["C", "4a", 0.3363, 0.0944, 0.6908], ["C", "4a", 0.3654, 0.1749, 0.6209], ["C", "4a", 0.3538, 0.2255, 0.2117], ["C", "4a", 0.362, 0.2801, 0.6546], ["C", "4a", 0.3599, 0.1935, 0.0925], ["C", "4a", 0.4259, 0.2243, 0.4618], ["C", "4a", 0.4346, 0.196, 0.3334], ["C", "4a", 0.446, 0.326, 0.517], ["C", "4a", 0.4471, 0.1321, 0.0974], ["H", "4a", 0.0548, 0.1614, 0.4701], ["H", "4a", 0.071, 0.4368, 0.0258], ["H", "4a", 0.0948, 0.445, 0.734], ["H", "4a", 0.1675, 0.4357, 0.9495], ["H", "4a", 0.1623, 0.0923, 0.3463], ["H", "4a", 0.1664, 0.0985, 0.8126], ["H", "4a", 0.1373, 0.3187, 1.0188], ["H", "4a", 0.2868, 0.2723, 0.214], ["H", "4a", 0.2973, 0.2167, -0.0032], ["H", "4a", 0.4503, 0.4652, 0.0527], ["H", "4a", 0.4554, 0.1061, 0.0068], ["N", "4a", 0.0178, 0.3653, 0.8361], ["N", "4a", 0.0651, 0.1338, 0.909], ["N", "4a", 0.2693, 0.3295, 0.8152], ["N", "4a", 0.3112, 0.0315, 0.7492], ["N", "4a", 0.3915, 0.1491, 0.5184], ["N", "4a", 0.4073, 0.3533, 0.608], ["I", "4a", 0.1343, 0.3398, 0.3439]], "relaxed_in": "r²SCAN+rVV10", "starting_structure": "a measured one from the Crystallography Open Database"}, "values": {"r²SCAN_gap_without_the_coupling_eV": 1.47, "r²SCAN_gap_with_the_coupling_eV": 1.27, "valence_top_at": "near k = (0, 0.33, 0)", "conduction_bottom_at": "zone-boundary point k = (0, 1, 0)", "valence_spin_splitting_meV": 21, "valence_spin_splitting_coefficient_α_eV_Å": 0.08, "conduction_spin_splitting_meV": 0, "conduction_spin_splitting_coefficient_α_eV_Å": "under 0.05"}, "ground_state": {"method": "r²SCAN+rVV10", "program": "dft", "energy_above_hull_meV_per_atom": 308, "magnetic_order": "none"}, "notes_on_the_results": {"notes": ["Without the coupling, neither edge is a threefold level that lies clear of the other bands, so no split-off energy is given.", "Spins at the valence edge: the band's two branches lie 21 meV apart. The edge lies 0.163 Å⁻¹ from Γ, where time reversal makes them meet, and 7.1 meV higher than the band there. Near Γ they part by 2αk, with a linear coefficient α of 0.08 eV Å along [0 1 0], under 0.05 roughly along [3 0 1], and next to nothing at right angles to both. The spins mix Rashba's pattern with Dresselhaus's. Their component along any one axis makes up at most 78% of their squared length, with each direction of k weighted by its splitting squared. But the spin–orbit field that splits the branches keeps less to one axis than the spins do, since they follow it more fully along some axes than along others. The field's share, which is the largest α² over the sum of α² along α's three principal axes, is 72%, and counts as the overall share. Rashba's pattern makes up 30% of the spins' squared length, with the same weights.", "Spins at the conduction edge: the band's two branches lie within 1 meV of each other. Near the zone-boundary point k = (0, 1, 0) they have no splitting that is linear in k, or one with a coefficient under 0.05 eV Å. The fit gives about 0.008, which is too small to be resolved here.", "The remaining notes are on the crystal's structure and ground state.", "Its volume ends 6% smaller than in the measured structure from which it began. The calculation leaves out thermal and zero-point expansion.", "In our tests on crystals of molecules, so narrow a gap in r²SCAN+rVV10 was typically 25 to 40% narrower than HSE06's, which may itself be too narrow."]}, "run_times": {"this_property": ["r²SCAN single point, 2 runs (70 atoms): 6 s (12 k-points) and 17 s (45 k-points) on 16 vCPUs (AMD EPYC).", "r²SCAN single point with band energies, 2 runs (70 atoms, 12 k-points): 26 s (bands at 10 k-points) and 98 s (bands at 54 k-points) on 16 vCPUs (Intel Xeon).", "r²SCAN+SOC single point with band energies (70 atoms, 12 k-points, with a search for the band edges over many further k-points): 6.3 min on 16 vCPUs (Intel Xeon).", "Together these used 2.3 vCPU-hours."]}}